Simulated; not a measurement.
{"formula": "Cu3TaTe2Se2", "space_group": "Cmm2", "property": "Seebeck coefficient against doping and temperature", "of": {"carriers": "electrons"}, "method": {"name": "Boltzmann equation at a constant relaxation time, on r²SCAN's bands with spin–orbit coupling and without rVV10", "program": "The DFT code and BoltzTraP2 26.3.1", "known_error": "In our only tests with gaps over 1 eV in r²SCAN, on three oxides and TiCoSb, whose gaps reach 2.2 eV, it fell short of all 14 measured coefficients, typically by a third."}, "notes": ["BoltzTraP2 interpolated the bands from 279 k-points that symmetry leaves distinct, and misses further points near the edges by about 1 meV.", "Each mass is that of one parabolic band with as many electrons and the same conductivity or Seebeck coefficient.", "The values without an axis are for grains of all orientations side by side.", "While one sign of carrier conducts, the coefficient depends on how the relaxation time changes with energy, and not on its length. The second set of values has scattering in proportion to the density of states, which in doped crystals missed measurements by more, nearly always falling short, and sometimes had the wrong sign.", "The highest power factor is sought among the dopings of 10¹⁷ to 10²¹ per cm³ that give the coefficient the carriers' own sign, and leave the Fermi level within 0.5 eV of the gap.", "Doping only moves the Fermi level in the static crystal's bands, which is crude at 10²¹ per cm³. Phonon drag and polarons are left out, and whether the crystal can be so doped or so heated isn't calculated.", "The remaining notes are on the crystal's structure and ground state.", "r²SCAN+rVV10 puts Cu's and Ag's filled d levels too high, so such a compound's gap is typically 0.6 to 1.1 eV too narrow, and can close."], "caution": "Some of these results are doubtful; see the notes after them.", "structure": {"cell": {"a": 8.081, "b": 8.254, "c": 5.738}, "sites": [["Cu", "2a", 0, 0, 0], ["Cu", "4c", 0.25, 0.25, 0.4886], ["Ta", "2a", 0, 0, 0.495], ["Te", "4d", 0.2685, 0, 0.7599], ["Se", "4e", 0, 0.2414, 0.2489]], "relaxed_in": "r²SCAN+rVV10", "starting_structure": "a calculated one from the Materials Project"}, "values": {"net_doping_per_cm3": [1e+18, 1e+19, 1e+20, 1e+21], "seebeck_coefficient_microvolt_per_K": {"300 K": [-592, -396, -216, -71], "600 K": [-692, -494, -298, -115], "900 K": [-722, -536, -339, -147]}, "seebeck_coefficient_with_scattering_by_density_of_states_microvolt_per_K": {"300 K": [-489, -294, -128, -40], "600 K": [-612, -415, -226, -73], "900 K": [-599, -474, -279, -100]}, "seebeck_coefficient_by_axis_microvolt_per_K": {"a": {"300 K": [-571, -375, -197, -67], "600 K": [-678, -480, -286, -112], "900 K": [-714, -529, -332, -144]}, "b": {"300 K": [-594, -398, -218, -72], "600 K": [-693, -495, -299, -114], "900 K": [-722, -535, -338, -144]}, "c": {"300 K": [-631, -434, -246, -75], "600 K": [-710, -512, -314, -120], "900 K": [-734, -547, -349, -153]}}, "conductivity_over_relaxation_time_1e18_per_ohm_m_s": {"300 K": [0.023, 0.23, 2.3, 21], "600 K": [0.021, 0.21, 2.1, 18], "900 K": [0.018, 0.18, 1.7, 15]}, "conductivity_over_relaxation_time_by_axis_1e18_per_ohm_m_s": {"a": {"300 K": [0.031, 0.31, 2.9, 22], "600 K": [0.024, 0.24, 2.3, 19], "900 K": [0.019, 0.19, 1.9, 16]}, "b": {"300 K": [0.024, 0.24, 2.4, 22], "600 K": [0.021, 0.21, 2.1, 19], "900 K": [0.018, 0.18, 1.8, 15]}, "c": {"300 K": [0.015, 0.16, 1.7, 20], "600 K": [0.017, 0.17, 1.8, 17], "900 K": [0.016, 0.16, 1.5, 14]}}, "undoped_seebeck_coefficient_microvolt_per_K": {"900 K": 238}, "undoped_seebeck_coefficient_with_scattering_by_density_of_states_microvolt_per_K": {"900 K": 631}, "undoped_seebeck_coefficient_by_axis_microvolt_per_K": {"a": {"900 K": 264}, "b": {"900 K": 248}, "c": {"900 K": 187}}, "undoped_conductivity_over_relaxation_time_1e18_per_ohm_m_s": {"900 K": 0.003}, "undoped_conductivity_over_relaxation_time_by_axis_1e18_per_ohm_m_s": {"a": {"900 K": 0.0035}, "b": {"900 K": 0.0031}, "c": {"900 K": 0.0025}}, "undoped_carriers_of_each_sign_per_cm3": {"900 K": 5.9e+16}, "fermi_level_above_the_conduction_band_bottom_eV": {"300 K": [-0.1, -0.04, 0.03, 0.15], "600 K": [-0.28, -0.16, -0.03, 0.13], "900 K": [-0.48, -0.3, -0.11, 0.1]}, "conductivity_mass_in_electron_masses": {"300 K": [1.2, 1.2, 1.2, 1.3], "600 K": [1.3, 1.3, 1.4, 1.6], "900 K": [1.6, 1.6, 1.6, 1.9]}, "seebeck_mass_in_electron_masses": {"300 K": [2.1, 2.2, 2.4, 2.5], "600 K": [2.3, 2.3, 2.3, 2.1], "900 K": [2.2, 2.2, 2.2, 2.0]}, "highest_power_factor_over_relaxation_time_1e10_W_per_m_K2_s": {"300 K": 14, "600 K": 28, "900 K": 34}, "doping_at_that_power_factor_per_cm3": {"300 K": 4e+20, "600 K": 5e+20, "900 K": 7e+20}, "seebeck_coefficient_at_that_power_factor_microvolt_per_K": {"300 K": -127, "600 K": -168, "900 K": -181}, "gap_of_these_bands_eV": 1.26}, "ground_state": {"method": "r²SCAN+rVV10", "program": "dft", "energy_above_hull_meV_per_atom": 2, "magnetic_order": "none"}, "notes_on_the_results": {"notes": ["The undoped crystal's own electrons and holes change the coefficient by 10 μV/K or more up to 10¹⁸ per cm³ at 900 K, and the second set's often at heavier doping and lower temperature too. Those values hang on the gap, and on giving electrons and holes the same relaxation time. r²SCAN usually makes a gap too narrow. HSE06 gives these bands a gap of 1.73 eV.", "The bands have a gap of 1.26 eV, against a gap of 1.33 eV without spin–orbit coupling.", "Within 0.3 eV of their bottom, the conduction bands have minima at the zone-boundary point k = (0, 0, 0.5) (one valley) and at the zone-boundary point k = (0.5, 0.5, 0) (2 valleys, 0.05 eV higher). Here k is in the reciprocal axes of the conventional cell. Valleys with a barrier of under 15 meV between them count as one.", "The undoped values hang on the gap, and the coefficient above all on the assumption that electrons and holes have the same relaxation time. At 900 K they hold only for a perfect crystal, since a real one's defects can outnumber so few carriers. At 300 and 600 K the gap is too wide for the sums to give them."]}, "run_times": {"this_property": ["r²SCAN single point, 2 runs (8 atoms): 10 s (48 k-points) and 27 s (200 k-points) on 4 vCPUs (AMD EPYC).", "r²SCAN single point with band energies, 2 runs (8 atoms, 48 k-points): 15 s (bands at 17 k-points) and 26 s (bands at 77 k-points) on 4 vCPUs (AMD EPYC).", "r²SCAN+SOC single point with band energies, 3 runs (8 atoms, 48 k-points): from 47 s (bands at 75 k-points) to 88 s (bands at 199 k-points) on 16 vCPUs (Intel Xeon), summing to 3.1 min.", "BoltzTraP2, band interpolation and Boltzmann transport (8 atoms, 16 bands, 279 irreducible k-points): 8 s on 4 vCPUs (AMD EPYC).", "BoltzTraP2, band interpolation and search for valleys (8 atoms, 16 bands, 279 irreducible k-points): 3 s on 4 vCPUs (AMD EPYC).", "Together these used 55 vCPU-minutes."]}}